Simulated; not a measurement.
{"formula": "CaAgAs", "space_group": "P-62m", "property": "Seebeck coefficient against doping and temperature", "of": {"carriers": "holes"}, "method": {"name": "Boltzmann equation at a constant relaxation time, on HSE06's bands with spin–orbit coupling, as our own script fitted them to its levels and r²SCAN's", "program": "The DFT code and BoltzTraP2 26.3.1", "known_error": "In our tests on five undoped semimetals at 300 K, it had the wrong sign in two, and missed the measured coefficients by 8 to 79 μV/K, while it gave another, Fe₂VAl, a false gap of about 1 eV. In later tests with the DFT code on ScAs and WSi₂, whose bands overlap by over 1 eV, it had the right signs, and missed their small coefficients by up to 7 μV/K. In our tests on 16 doped crystals with gaps under 1 eV in r²SCAN, it missed 66 measured coefficients by 20 μV/K in the median, and nine in ten by under 70."}, "notes": ["BoltzTraP2 interpolated the bands from 94 k-points that symmetry leaves distinct, and misses further points near the edges by about 2 meV.", "Each mass is that of one parabolic band with as many holes and the same conductivity or Seebeck coefficient. Those are of the holes alone, and count the undoped crystal's own among them.", "The values without an axis are for grains of all orientations side by side.", "While one sign of carrier conducts, the coefficient depends on how the relaxation time changes with energy, and not on its length. The second set of values has scattering in proportion to the density of states, which in doped crystals missed measurements by more, nearly always falling short, and sometimes had the wrong sign.", "The highest power factor is sought among the dopings of 10¹⁷ to 10²¹ per cm³ that give the coefficient the carriers' own sign, and leave the Fermi level within 0.5 eV of the gap.", "Doping only moves the Fermi level in the static crystal's bands, which is crude at 10²¹ per cm³. Phonon drag and polarons are left out, and whether the crystal can be so doped or so heated isn't calculated."], "caution": "Some of these results are doubtful; see the notes after them.", "structure": {"cell": {"a": 7.205, "c": 4.28}, "sites": [["Ca", "3f", 0.413, 0, 0], ["Ag", "3g", 0.7498, 0, 0.5], ["As", "1a", 0, 0, 0], ["As", "2d", "1/3", "2/3", 0.5]], "relaxed_in": "r²SCAN", "starting_structure": "a measured one from the Crystallography Open Database"}, "values": {"net_doping_per_cm3": [1e+18, 1e+19, 1e+20, 1e+21], "seebeck_coefficient_microvolt_per_K": {"300 K": [115, 109, 29, null], "600 K": [38, 125, 59, null], "900 K": [25, 86, 88, null]}, "seebeck_coefficient_with_scattering_by_density_of_states_microvolt_per_K": {"300 K": [32, 69, 5, null], "600 K": [-54, 32, 13, null], "900 K": [-53, -22, 21, null]}, "seebeck_coefficient_by_axis_microvolt_per_K": {"a": {"300 K": [119, 106, 30, null], "600 K": [10, 115, 64, null], "900 K": [-21, 54, 94, null]}, "c": {"300 K": [113, 111, 28, null], "600 K": [54, 130, 57, null], "900 K": [56, 106, 85, null]}}, "conductivity_over_relaxation_time_1e18_per_ohm_m_s": {"300 K": [0.7, 3.0, 14, null], "600 K": [1.9, 2.9, 13, null], "900 K": [3.2, 3.6, 12, null]}, "conductivity_over_relaxation_time_by_axis_1e18_per_ohm_m_s": {"a": {"300 K": [0.37, 1.6, 7.1, null], "600 K": [1.1, 1.5, 6.9, null], "900 K": [2.0, 2.1, 6.6, null]}, "c": {"300 K": [1.4, 5.8, 27, null], "600 K": [3.6, 5.6, 26, null], "900 K": [5.8, 6.8, 24, null]}}, "undoped_seebeck_coefficient_microvolt_per_K": {"300 K": 20, "600 K": 18, "900 K": 17}, "undoped_seebeck_coefficient_with_scattering_by_density_of_states_microvolt_per_K": {"300 K": -60, "600 K": -64, "900 K": -55}, "undoped_seebeck_coefficient_by_axis_microvolt_per_K": {"a": {"300 K": 25, "600 K": -12, "900 K": -30}, "c": {"300 K": 18, "600 K": 36, "900 K": 49}}, "undoped_conductivity_over_relaxation_time_1e18_per_ohm_m_s": {"300 K": 0.61, "600 K": 1.9, "900 K": 3.2}, "undoped_conductivity_over_relaxation_time_by_axis_1e18_per_ohm_m_s": {"a": {"300 K": 0.31, "600 K": 1.1, "900 K": 2.0}, "c": {"300 K": 1.2, "600 K": 3.6, "900 K": 5.7}}, "undoped_carriers_of_each_sign_per_cm3": {"300 K": 8.5e+17, "600 K": 3.6e+18, "900 K": 7.7e+18}, "fermi_level_below_the_valence_band_top_eV": {"300 K": [-0.02, 0.05, 0.26, null], "600 K": [-0.04, 0.02, 0.25, null], "900 K": [-0.06, -0.01, 0.22, null]}, "conductivity_mass_in_electron_masses": {"300 K": [0.08, 0.096, 0.2, null], "600 K": [0.11, 0.12, 0.21, null], "900 K": [0.15, 0.15, 0.23, null]}, "seebeck_mass_in_electron_masses": {"300 K": [0.2, 0.19, 0.21, null], "600 K": [0.2, 0.2, 0.22, null], "900 K": [0.21, 0.21, 0.23, null]}, "highest_power_factor_over_relaxation_time_1e10_W_per_m_K2_s": {"300 K": 3.7, "600 K": 6.6, "900 K": 10}, "doping_at_that_power_factor_per_cm3": {"300 K": 7e+18, "600 K": 3e+19, "900 K": 7e+19}, "seebeck_coefficient_at_that_power_factor_microvolt_per_K": {"300 K": 133, "600 K": 110, "900 K": 104}, "gap_of_these_bands_eV": 0.07}, "ground_state": {"method": "r²SCAN", "program": "dft", "energy_above_hull_meV_per_atom": 0, "magnetic_order": "none"}, "notes_on_the_results": {"notes": ["The bands are r²SCAN's, corrected by a fit to HSE06's own levels at 51 k-points. Near the edges the fit misses a point that is left out of it by about 7 meV, on average.", "The bands have a gap of 0.07 eV, against a gap of 0.06 eV in r²SCAN with spin–orbit coupling. A narrow gap or an overlap can change much with the method, and these results with it. HSE06 was made self-consistent on a thin k-mesh, which can widen a narrow gap by about 0.05 eV.", "Within 0.3 eV of their top, the valence bands have maxima at a point near k = (0.08, 0, 0) (one valley). Here k is in the reciprocal axes of the conventional cell. Valleys with a barrier of under 15 meV between them count as one.", "If the real crystal has a gap, even HSE06 may leave it too narrow or closed, since the structure was relaxed without one, which can move the bonds that set it.", "The undoped crystal's own electrons and holes change the coefficient by 10 μV/K or more up to 10¹⁸ per cm³ at 300 K, up to 10¹⁹ at 600 K and up to 10¹⁹ at 900 K, and the second set's often at heavier doping and lower temperature too. Those values hang on the gap, and on giving electrons and holes the same relaxation time.", "The undoped values hang on the gap, and the coefficient above all on the assumption that electrons and holes have the same relaxation time. At 300, 600 and 900 K the two sets disagree even in its sign, so the bands alone don't settle it.", "A null Seebeck coefficient at one doping is where the Fermi level would lie over 0.5 eV beyond the gap, which wasn't calculated.", "The remaining notes are on the crystal's structure and ground state.", "The ground state's bands, in r²SCAN, touch or overlap only slightly, and that functional can close a real gap."]}, "run_times": {"this_property": ["r²SCAN+SOC single point with band energies, 5 runs (9 atoms, 112 k-points): from 17 s (bands at 9 k-points) to 28 s (bands at 50 k-points) on 16 vCPUs (AMD EPYC), summing to 1.7 min.", "r²SCAN+SOC single point with band energies (9 atoms, 112 k-points, bands at 6 k-points): 32 s on 4 vCPUs (AMD EPYC).", "Gaussian-process model of a hybrid's correction to the bands, 4 runs: 1 s each on 4 vCPUs (Intel Xeon), summing to 4 s.", "HSE06+SOC single point with band energies, 4 runs (9 atoms, 36 k-points, light settings): from 3.0 min (bands at 9 k-points) to 3.8 min (bands at 12 k-points) on 16 vCPUs (AMD EPYC), summing to 13 min.", "BoltzTraP2, band interpolation and Boltzmann transport (9 atoms, 10 bands, 94 irreducible k-points): 9 s on 4 vCPUs (Intel Xeon).", "BoltzTraP2, band interpolation and search for valleys (9 atoms, 10 bands, 94 irreducible k-points): 6 s on 4 vCPUs (Intel Xeon).", "Together these used 4.0 vCPU-hours."]}}